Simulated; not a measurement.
{"step": "BH2OC(CH3)(CHC(CH3)(O))* → acac* + BH2*", "abbreviations": {"acac": "acetylacetonate, C5H7O2"}, "face": "Mo(111)", "about": "Part of a network of reactions for the thermal atomic layer deposition of Mo on itself. The slab was cut from the crystal at rev-vdW-DF2's lattice (a = 3.149 Å), and is 9.7 Å thick, with its lowest 50% of atoms held. In rev-vdW-DF2 its surface energy is 8% above that of the lowest face that was tried, (110). In rev-vdW-DF2's tests of this slab with Cl, CO and an adatom, a finer k-mesh than the energies' moved an energy of adsorption by up to 0.03 eV (1.5%), a wider cell (where the site was the same) by 0.010 eV (0.6%), and more held layers by 0.06 eV (3.7%), where the percentages are of those energies' mean size.", "method": "Plane-wave PAW DFT in our DFT code. rev-vdW-DF2 made the structures and vibrations, from starts that learned potentials proposed, and r²SCAN+rVV10, optB88-vdW and RPBE are single points on those structures. optB88-vdW is close kin to rev-vdW-DF2, so their agreement shows little, and RPBE has no dispersion, so it binds large fragments too weakly. A star marks what is adsorbed. Each fragment is alone in its cell on a clean face, where a film that grows is crowded and rough. Energies are electronic, with no zero-point energy unless they say so. The slab is Mo84, with its lowest 42 atoms held, in a cell of 1.20 nm² by 27.5 Å, with a dipole correction. Its k-mesh is 2×2 shifted for structures and 3×3 shifted for energies, which are extrapolated from a Gaussian smearing of 0.2 eV. Each energy had a search for lower electronic states. rev-vdW-DF2's also tested for a magnet, and the other methods have spin only where it found one. Wavenumbers are with the slab held still, so by the reduced mass the stretch of a bond to one of its atoms is too low, by up to about half where that atom is much the lighter. Reactants and products are each at their lowest found, and apart, from runs that aren't among those timed here. Free molecules and solids were relaxed in rev-vdW-DF2 too, in cells and meshes of their own, and each method has one cutoff for them and the slab. Atoms count as bonded within 1.22 times the sum of their covalent radii plus 0.1 Å, and hollows of different stacking aren't told apart.", "search": "The learned potential PET-MAD began 18 scans and 40 guesses with the bonds half made, and refined the lowest, which it also tried at 24 other places. Another learned potential climbed from 32 copies of the lowest tops. DFT tried 4 of the lowest paths, and a lower one may exist. Moves between sites and conformers are taken to be faster than the step. One calculator jumped between all these structures, which is the likely cause of any warning on its trajectory's energy.", "known_errors": ["Against 15 barriers of small molecules on Ru, Rh, Ir and NiAl, derived from measurements (three are those of functionals that match molecular beams, one of them RPBE), the mean absolute error was 0.41 eV (46% of the mean size) in rev-vdW-DF2, 0.50 (55%) in r²SCAN+rVV10, 0.35 (39%) in optB88-vdW and 0.16 (18%) in RPBE. On average rev-vdW-DF2 put the 7 from the gas 0.56 eV (77%) too low, the 5 splittings on the surface 0.29 eV (31%) too low and the 3 recombinations 0.28 eV (22%) too high. In rev-vdW-DF2, 29 differences between them of over 0.2 eV (0.87 on average) were 58% off, and 86% had the right sign. So rev-vdW-DF2 missed our pass mark (0.2 eV and 25%, with differences under 50% off and 85% right in sign). RPBE met it. Trends between faces are barely tested. No measured case had a halogen, a precursor or a large ligand, or was on Mo or a silicide.", "A random 162 steps were searched again on PET-MAD alone, about three times as hard and from another seed. In rev-vdW-DF2 its top was over 0.1 eV lower (about 14% of a typical barrier) in 24, and that much higher in 11. Only 10 of the lower ones were converged saddles that lead to the products, and those were at most 0.5 eV lower.", "As a test of the program alone, VASP made r²SCAN+rVV10 single points on the same structures for 1099 steps of smaller fragments without spin. Its barriers differed from our DFT code's by a mean 0.004 eV (0.6% of their mean size), and by at most 0.03."], "outcome": "The top is a saddle that was converged on DFT's forces, with a negative curvature along its mode. DFT relaxations from its two sides gave the structures before and after it. Those could stop at 0.05 eV/Å, so either may be a shelf and no true minimum.", "top_above_the_reactants_eV": {"rev-vdW-DF2": 0.25, "r²SCAN+rVV10": 0.33, "optB88-vdW": 0.24, "RPBE": 0.21, "range": "0.12 eV, 47% of their mean size (0.09 eV without RPBE)"}, "top_above_the_free_molecule_eV": {"rev-vdW-DF2": -2.76, "r²SCAN+rVV10": -3.16, "optB88-vdW": -2.61, "RPBE": -0.93, "range": "2.23 eV, 94% of their mean size (0.55 eV without RPBE)", "signs": "agree"}, "reaction_energy_eV": {"rev-vdW-DF2": -0.8, "r²SCAN+rVV10": -0.87, "optB88-vdW": -0.79, "RPBE": -0.85, "range": "0.08 eV, 10% of their mean size (0.08 eV without RPBE)", "signs": "agree"}, "rates": {"about": "By transition-state theory, at kT/h over the highest in free energy of the top and the two sides, with no tunnelling, diffusion or count of equivalent paths. Where two fragments meet, a constant is per site, and is to be multiplied by both coverages. The adsorbate's atoms vibrate harmonically on a rigid slab, with imaginary modes and those under 50 cm⁻¹ raised to that, which understates the entropy of what is loosely bound.", "°C": [200, 300, 400], "forward": {"rev-vdW-DF2_zero_point_change_to_the_top_eV": 0.02, "rev-vdW-DF2_prefactor_over_the_top_at_300_°C_per_s": "4.2e+12", "log10_rate_constant_per_s": {"rev-vdW-DF2": [9.8, 10.3, 10.7], "r²SCAN+rVV10": [9.0, 9.6, 10.1], "optB88-vdW": [9.9, 10.4, 10.7], "RPBE": [10.2, 10.7, 11.0], "range": [1.2, 1.1, 0.9], "range_without_RPBE": [0.9, 0.8, 0.6]}}, "backward": {"rev-vdW-DF2_zero_point_change_to_the_top_eV": 0.02, "rev-vdW-DF2_prefactor_over_the_top_at_300_°C_per_s": "4.1e+12", "log10_rate_constant_per_s": {"rev-vdW-DF2": [1.3, 3.3, 4.7], "r²SCAN+rVV10": [-0.3, 1.9, 3.5], "optB88-vdW": [1.5, 3.5, 4.8], "RPBE": [1.2, 3.2, 4.6], "range": [1.8, 1.6, 1.3], "range_without_RPBE": [1.8, 1.6, 1.3]}}, "from_the_gas": {"about": "Of an ideal gas that is trapped at every collision, and then either leaves or takes this step, on 15 sites a nm².", "collisions_per_site_and_s_at_10_Pa": [7600.0, 6900.0, 6400.0], "log10_chance_per_collision": {"rev-vdW-DF2": [0.0, 0.0, 0.0], "r²SCAN+rVV10": [0.0, 0.0, 0.0], "optB88-vdW": [0.0, 0.0, 0.0], "RPBE": [0.0, 0.0, 0.0], "range": [0.0, 0.0, 0.0], "range_without_RPBE": [0.0, 0.0, 0.0]}}}, "in_rev-vdW-DF2": {"apart": {"BH2OC(CH3)(CHC(CH3)(O))*": "B to 4 Mo; H to 2 Mo; H to 1 Mo; O to 1 Mo (×2); C to 2 Mo; C to 1 Mo", "BH2*": "B to 4 Mo; H to 1 Mo (×2)", "acac*": "C to 2 Mo (×2); O to 2 Mo (×2); C to 1 Mo"}, "along_the_path": {"before": {"eV_against_the_top_on_the_structures_mesh": -0.11, "parting_B1–O4_Å": 1.56, "bonded": "B to 4 Mo; H to 1 Mo (×2); O to 1 Mo; C to 1 Mo (×3); O to 2 Mo"}, "top": {"eV_against_the_top_on_the_structures_mesh": 0.0, "parting_B1–O4_Å": 1.92, "bonded": "B to 4 Mo; H to 1 Mo (×2); O to 1 Mo; C to 1 Mo (×3); O to 2 Mo"}, "after": {"eV_against_the_top_on_the_structures_mesh": -0.41, "parting_B1–O4_Å": 2.9, "bonded": "B to 4 Mo; H to 1 Mo (×2); O to 1 Mo; C to 1 Mo (×2); C to 2 Mo; O to 2 Mo"}}, "at_the_top": {"bonds_to_the_slab_Å": {"B1–Mo(s)": [2.31, 2.51, 2.53, 2.75], "H2–Mo(s)": [1.95], "H3–Mo(s)": [1.92], "O4–Mo(s)": [2.16], "C5–Mo(s)": [2.28], "C10–Mo(s)": [2.33], "C12–Mo(s)": [2.36], "O17–Mo(s)": [2.13, 2.19]}, "own_bonds_Å": {"B1–H2": 1.29, "B1–H3": 1.3, "O4–C5": 1.37, "C5–C6": 1.5, "C5–C10": 1.41, "C10–C12": 1.44, "C12–C13": 1.51, "C12–O17": 1.41}, "bader_charge_e": -1.82, "bader_charges_e": {"B1": 0.69, "O4": -1.08, "C5": 0.42, "C6": 0.03, "C10": -0.12, "C12": 0.34, "C13": 0.02, "O17": -1.11}, "work_function_eV": {"clean": 4.27, "with_it": 3.94}, "d_band_centre_of_the_bonded_atoms_when_clean_eV": -0.14, "largest_move_of_a_slab_atom_Å": 0.19, "wavenumbers_cm-1": "289i 76 107 135 165 179 189 226 239 288 308 327 349 380 387 414 478 483 536 570 604 760 775 819 859 945 973 983 999 1068 1168 1231 1237 1278 1322 1349 1401 1406 1407 1416 1419 1456 1771 1844 2824 2911 2916 2978 3013 3025 3031", "structure_Å": "B1 0.00 0.00 0.79; H2 -0.79 -0.76 1.47; H3 1.10 -0.18 1.46; O4 -0.27 1.49 1.96; C5 -1.52 1.95 2.30; C6 -2.50 1.05 2.99; H7 -2.20 0.92 4.04; H8 -2.53 0.05 2.53; H9 -3.51 1.48 2.97; C10 -1.70 3.35 2.20; H11 -2.72 3.73 2.34; C12 -0.67 4.25 1.76; C13 0.66 4.31 2.47; H14 1.42 4.79 1.82; H15 0.56 4.93 3.38; H16 1.00 3.31 2.75; O17 -1.14 5.51 1.34; Mo(s) -0.05 0.18 -1.52; Mo(s) -0.92 2.52 0.17; Mo(s) 2.38 -0.32 0.03; Mo(s) -1.69 -1.73 0.04; Mo(s) -1.75 5.00 -0.64; Mo(s) -0.05 6.93 0.08"}}, "notes": ["No barrier was sought between the gas and its adsorbed state."], "run_times": ["a search for a fragment's poses with the learned potential PET-MAD (101 atoms): 954 s on 16 vCPUs (Intel Xeon).", "a search for a step's saddles with the learned potential PET-MAD (101 atoms): 1,857 s on 16 vCPUs (AMD EPYC).", "rev-vdW-DF2 search for a saddle and its ends in our DFT code, with the learned potential PET-MAD choosing the steps, 2 runs (101 atoms): 1,554 to 4,711 s each on 16 vCPUs (Intel Xeon).", "rev-vdW-DF2 relaxation of a slab in our DFT code (84 atoms): 71 s on 16 vCPUs (Intel Xeon).", "rev-vdW-DF2 single point on a slab in our DFT code, with a search for lower electronic states, 3 runs (84 to 101 atoms): 73 to 1,155 s each on 16 vCPUs (AMD EPYC, Intel Xeon).", "r²SCAN+rVV10 single point on a slab in our DFT code, with a search for lower electronic states, 2 runs (84 to 101 atoms): 220 to 342 s each on 16 vCPUs (AMD EPYC).", "optB88-vdW single point on a slab in our DFT code, with a search for lower electronic states, 2 runs (84 to 101 atoms): 70 to 108 s each on 16 vCPUs (AMD EPYC).", "RPBE single point on a slab in our DFT code, with a search for lower electronic states, 2 runs (84 to 101 atoms): 80 to 216 s each on 16 vCPUs (AMD EPYC, Intel Xeon).", "searches for saddles and their ends with a learned potential, and not DFT (101 atoms): 20 s on one shared H100.", "rev-vdW-DF2 force constants of an adsorbate by finite differences in our DFT code, 3 runs (101 atoms): 1,803 to 4,740 s each on 16 vCPUs (Intel Xeon)."]}